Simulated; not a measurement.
{"formula": "YSc2Zn3", "space_group": "P4/mmm", "property": "magnetic ground state among collinear orders", "method": {"name": "r²SCAN", "program": "dft", "known_error": "On metals with no moment on V to Ni or in an f shell in our tests, it told rightly whether a magnet has a net moment or is an antiferromagnet in 4 of 7, gave moments to 7 of 18 that have no magnetic order, and made weak magnets' moments several times too large. Its competing phases and elements may have used any of our builds. Put on one zero, their energies agreed within 0.13 meV per atom in nine of ten, but about one magnetic run in fifty ended in another state."}, "structure": {"cell": {"a": 3.408, "c": 10.23}, "sites": [["Y", "1a", 0, 0, 0], ["Sc", "2g", 0, 0, 0.341], ["Zn", "1d", 0.5, 0.5, 0.5], ["Zn", "2h", 0.5, 0.5, 0.1876]], "relaxed_in": "r²SCAN", "starting_structure": "a calculated one from the Alexandria database"}, "values": {"magnetic_order": "none", "kind_of_order_is_decided_in_this_method": true, "net_moment_μB_per_formula_unit": 0.0}, "ground_state": {"method": "r²SCAN", "program": "dft", "energy_above_hull_meV_per_atom": 10}, "notes_on_the_results": {"notes": ["No lower state came from starting with parallel or opposed spins."]}}